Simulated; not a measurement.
{"formula": "Sc5CoIn2", "space_group": "Pbam", "property": "relaxed structure and formation energy", "method": {"name": "r²SCAN", "program": "dft", "known_error": "On magnetic metals in our tests, it missed measured formation enthalpies by 0.08 eV per atom and volumes by 2% on average. Its competing phases and elements may have used any of our builds. Put on one zero, their energies agreed within 0.13 meV per atom in nine of ten, but about one magnetic run in fifty ended in another state."}, "notes": ["A learned potential took the relaxation's first steps, and DFT finished it. No distortion of lower symmetry was looked for, except any that an order of spins or orbitals brings, so the crystal may be unstable against one.", "The hull is built from a list of measured and predicted phases of these elements, in the same method. Most of those were relaxed by a learned potential and then loosely by DFT, which in a few left the potential's cell as it was.", "In our tests the cohesive energies of 22 transition metals missed by 0.4 eV per atom on average, and a compound carries its elements' errors in proportion.", "The states at the Fermi level are averaged over about 0.1 eV.", "A label such as Sc1 counts that element's sites, in the structure's order.", "The formation energy is relative to hcp Sc (ferromagnetic in r²SCAN, unlike the real metal; the moments lower that metal by about 40 meV per Sc atom), ferromagnetic fcc Co (lower in r²SCAN than its usual form) and tetragonal In.", "Our list of phases has no other structure of this formula, so none was compared.", "r²SCAN puts the magnetic metals Cr, Fe and Co too low in energy beside many of their compounds, so one that has been made can seem unstable, most of all where that element is among its competing phases. In our tests, the formation energies of CoSb, Co₂P, Zr₂Co, HfCo₂, FeGe, FeSi and Cr₃Si lay about 0.1 to 0.2 eV per atom above measured ones, but those of Pt's alloys with Cr or Fe (CrPt₃, FePt, FePt₃ and Fe₃Pt) lay about as far below.", "r²SCAN can give a metal moments that are too large, or that the real one lacks, and can choose the wrong order."], "caution": "Some of these results are doubtful; see the notes after them.", "values": {"formation_energy_eV_per_atom": -0.366, "energy_above_hull_meV_per_atom": 69, "cohesive_energy_eV_per_atom": 4.07, "band_gap_eV": 0.0, "states_at_fermi_level_per_eV_per_atom": 0.62, "unenhanced_sommerfeld_coefficient_mJ_per_K2_per_mol_of_atoms": 1.45, "density_g_per_cm3": 4.96, "volume_Å3_per_atom": 21.48, "magnetic_order": "antiferromagnetic", "kind_of_order_is_decided_in_this_method": false, "net_moment_μB_per_formula_unit": 0.0, "dimensions_of_bonding": 3, "is_polar": false, "nearest_neighbours_Å": {"Sc–Co": 2.69, "Sc–In": 2.95}, "neighbours": {"Sc1": "4 In at 3.05 Å, 2 Co at 3.10 Å and 8 Sc (4 at 3.30, 2 at 3.38 and 2 at 3.60 Å)", "Sc2": "1 Co at 2.69 Å, 4 In (2 at 2.95 and 2 at 3.19 Å) and 8 Sc at 3.18 to 3.60 Å", "Sc3": "2 Co at 2.80 Å, 4 In at 3.00 to 3.34 Å and 7 Sc at 3.09 to 3.50 Å", "Co": "8 Sc (2 at 2.69, 4 at 2.80 and 2 at 3.10 Å) [cube]", "In": "10 Sc at 2.95 to 3.34 Å"}, "shortest_distances_of_other_pairs_Å": {"Co–In": 3.67, "In–In": 3.93}, "lowest_mixture_of_other_formulas": [{"formula": "Sc8CoIn3", "space_group": "P6_3mc", "share_of_atoms": 0.5, "formation_energy_eV_per_atom": -0.425, "structure_is_by_analogy": true}, {"formula": "Sc2In", "space_group": "P6_3/mmc", "share_of_atoms": 0.25, "formation_energy_eV_per_atom": -0.477, "structure_is_from": "the Materials Project"}, {"formula": "Sc3Co2In", "space_group": "P4/mmm", "share_of_atoms": 0.25, "formation_energy_eV_per_atom": -0.415, "structure_is_from": "OQMD"}], "energy_above_that_mixture_meV_per_atom": 69}, "structure": {"cell": {"a": 6.208, "b": 11.87, "c": 4.664}, "sites": [["Sc", "2a", 0, 0, 0], ["Sc", "4g", 0.1015, 0.2798, 0], ["Sc", "4h", 0.1704, 0.5946, 0.5], ["Co", "2c", 0, 0.5, 0], ["In", "4h", 0.143, 0.8517, 0.5]], "relaxed_in": "r²SCAN", "before_relaxation": {"source": "a calculated one from the Alexandria database", "space_group": "Pbam", "cell": {"a": 6.265, "b": 11.704, "c": 4.667}, "sites": [["Sc", "2a", 0, 0, 0], ["Sc", "4g", 0.1033, 0.2878, 0], ["Sc", "4h", 0.1712, 0.5882, 0.5], ["Co", "2c", 0, 0.5, 0], ["In", "4h", 0.1306, 0.846, 0.5]]}}, "notes_on_the_results": {"notes": ["The magnetic order is undecided, since the lowest states are too close to rank with confidence."]}, "run_times": {"relaxation_and_ground_state": ["The learned potential PET-OMat, first guess at the structure, which DFT may not use (16 atoms): 11 s on 4 vCPUs (AMD EPYC).", "r²SCAN single point, 2 runs (16 atoms): 38 s (140 k-points, light settings) and 48 s (30 k-points, spin-polarised) on 4 vCPUs (Intel Xeon).", "r²SCAN single point, 15 runs (spin-polarised): from 11 s (16 atoms, 140 k-points, light settings) to 1.9 min (32 atoms, 84 k-points, light settings) on 16 vCPUs, summing to 13 min.", "r²SCAN relaxation, 2 runs (16 atoms, spin-polarised): 53 s (120 k-points, 6 steps) and 2.2 min (252 k-points, 5 steps) on 16 vCPUs (Intel Xeon).", "r²SCAN single point with band energies (16 atoms, 252 k-points, bands at 207 k-points, spin-polarised): 2.6 min on 16 vCPUs (Intel Xeon).", "Together these used 5.2 vCPU-hours."]}}